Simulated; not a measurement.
{"formula": "La2Zn4In3Al", "space_group": "P-4m2", "property": "plasma frequency and Fermi velocity", "method": {"name": "r²SCAN", "program": "The DFT code and BoltzTraP2 26.3.1", "known_error": "In our tests on 28 metals, its plasma frequencies missed the measured ones by 13% in the median and were mostly too high, most of all in the magnets Fe and FeSn, at 1.7 and 2.6 times the measured."}, "notes": ["BoltzTraP2 interpolated the bands from 594 irreducible k-points. The sums over the Fermi surface are at 300 K, without spin–orbit coupling. The plasma frequency is Drude's, unscreened. All electrons are taken to have one mean free path λ, which isn't calculated. Correlations that make electrons heavier are left out."], "values": {"plasma_frequency_eV": 4.52, "rms_fermi_velocity_1e5_m_per_s": 7.56, "resistivity_times_mean_free_path_1e-16_ohm_m2": 19.0, "lowest_plasma_frequency_eV": 3.88, "highest_plasma_frequency_eV": 4.8, "resistivity_times_mean_free_path_along_best_axis_1e-16_ohm_m2": 17.4, "resistivity_times_mean_free_path_along_worst_axis_1e-16_ohm_m2": 23.4}, "structure": {"cell": {"a": 4.442, "c": 11.213}, "sites": [["La", "2g", 0, 0.5, 0.2514], ["Zn", "1a", 0, 0, 0], ["Zn", "1b", 0.5, 0.5, 0], ["Zn", "2g", 0, 0.5, 0.6337], ["In", "1c", 0.5, 0.5, 0.5], ["In", "2g", 0, 0.5, 0.8657], ["Al", "1d", 0, 0, 0.5]], "relaxed_in": "r²SCAN", "starting_structure": "a calculated one from the Alexandria database"}, "ground_state": {"method": "r²SCAN", "program": "dft", "energy_above_hull_meV_per_atom": 44, "magnetic_order": "none"}, "notes_on_the_results": {"notes": ["The plasma frequency is 4.80 eV in the ab plane and 3.88 along c, with a root mean square of 4.52. On their own k-mesh, these sums have 0.30 states per eV and atom at the Fermi level.", "The resistivity times λ is 17.4 × 10⁻¹⁶ Ω m² in the ab plane and 23.4 along c, with a harmonic mean of 19.0."]}, "run_times": {"this_property": ["r²SCAN single point with band energies (10 atoms, 196 k-points, bands at 50 k-points): 26 s on 4 vCPUs (AMD EPYC).", "r²SCAN single point with band energies, 6 runs (10 atoms, 196 k-points): from 11 s (bands at 105 k-points) to 36 s (bands at 320 k-points) on 16 vCPUs (AMD EPYC), summing to 2.5 min.", "BoltzTraP2, band interpolation and Boltzmann transport, 4 runs (10 atoms): from 7 s (4 bands, 50 irreducible k-points) to 12 s (5 bands, 594 irreducible k-points) on 4 vCPUs (AMD EPYC), summing to 34 s.", "Together these used 44 vCPU-minutes."]}}